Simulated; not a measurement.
{"formula": "Na2MoO4", "space_group": "Fd-3m", "property": "the electronic and static permittivities, Born charges and optical vibrations at Γ", "method": {"name": "the dielectric response, starting from the crystal as relaxed in LDA", "program": "our DFT code", "run_in": "LDA", "as_run": ["Our DFT code calculated the response to a field and the vibrations at Γ by perturbation theory in LDA, for the relaxed crystal."], "by_quantity": ["birefringence: LDA, of the electrons alone, at long wavelengths; in size", "refractive index: LDA, of the electrons alone, at long wavelengths"], "in_general": "Perturbation theory gives the electronic permittivity and, except in most magnets, the Born charges. Where it can't take the ground state's functional, another stands in. Harmonic vibrations give the ions' part. Against measurements, r²SCAN's electronic permittivity was typically 5% off (HSE06's 2%), at worst 31% high or 66% low, and the top frequency 3%. Across 120 crystals, r²SCAN's static permittivity was typically 4% off below 20, and 21% above. Our DFT code gives the electrons' response and force constants. A repeat uses VASP. Our own scripts take slopes where runs give only forces or Berry phases, impose symmetry and sum rules, find the modes, and apply Gonze and Lee's formulas."}, "notes": ["Our DFT code calculated the response to a field and the vibrations at Γ by perturbation theory in LDA, for the relaxed crystal."], "structure": {"origin_choice": 2, "cell": {"a": 8.908}, "sites": [["Na", "16c", 0, 0, 0], ["Mo", "8b", 0.375, 0.375, 0.375], ["O", "32e", 0.2606, 0.2606, 0.2606]], "relaxed_in": "LDA", "starting_structure": "a measured one from the Crystallography Open Database"}, "values": {"electronic_permittivity": 3.03, "static_permittivity": 5.9, "refractive_index": 1.74, "birefringence": 0, "lowest_optical_vibration_at_Γ_in_cm⁻¹": 124, "highest_vibration_at_Γ_without_the_longitudinal_shift_in_cm⁻¹": 914, "highest_vibration_at_Γ_with_the_longitudinal_shift_in_cm⁻¹": 922}, "notes_on_the_results": {"notes": ["Electronic permittivity ε∞, with the ions held: 3.03. Well below the gap and above the vibrations, the mean gives a refractive index of 1.740.", "Born charges in e, as means over directions: Na +1.24 (principal values +0.76, +1.49 and +1.49), Mo +3.29, O −1.45 (principal values −2.60, −0.87 and −0.87).", "Static permittivity, with the ions free and the cell held: 5.93. Of the 2.90 that the ions add to the mean, 1.43 comes from the vibration at 241 cm⁻¹ (kinetic energy 90% Na), 0.53 from that at 846 cm⁻¹ (79% O and 21% Mo) and 0.51 from that at 310 cm⁻¹ (78% O, 11% Mo and 11% Na). The lowest vibration that adds 0.1 or more is at 185 cm⁻¹ (76% Na and 18% Mo), and adds 0.44. The polar vibrations' mean frequency, weighted by what each adds and taken over inverse squares, is 259 cm⁻¹.", "Optical vibrations at Γ, without the longitudinal shift, in cm⁻¹: 124 (×3), 125 (×3), 179 (×3), 185* (×3), 215 (×2), 241* (×3), 255 (×3), 294, 307 (×2), 310* (×3), 374 (×2), 379 (×3), 830 (×3), 846* (×3), 909, 914. Those marked * are infrared-active. The lowest one's kinetic energy is 70% Mo and 30% O, and the highest one's 100% O. With the field that a long polar wave brings, the highest frequency in any direction is 922 cm⁻¹, and that vibration's kinetic energy is 80% O and 20% Mo."]}, "run_times": {"this_calculation": ["Our DFT code, LDA DFPT Γ-point phonons, permittivity and Born charges with their ground state (14 atoms, 4×4×4 k-mesh): 41 s on 4 vCPUs (AMD EPYC)."]}}